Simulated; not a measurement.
{"formula": "Ag2In2GeS6", "space_group": "Cc", "property": "Pockels effect", "method": {"name": "r²SCAN perturbation theory for χ⁽²⁾, the Raman tensors, the Born charges and the vibrations at Γ, in a clamped cell at 0 K and at low optical frequency", "program": "The DFT code, with our own scripts for combining those by Veithen, Gonze and Ghosez's formula", "known_error": "In our tests on three crystals whose gaps in r²SCAN are under 1.5 eV, CdSe's r was 0.9 times the measured one, GaAs's 1.4 times, and CuCl's had the wrong sign."}, "notes": ["r is in Voigt's notation, with x along a, y along b and z normal to both. Symmetry gives the entries that aren't listed, and all change sign in the inverted crystal.", "Each largest value is over all polarisations of the light and directions of the field. The field's sense, which isn't given, is the one that makes r positive, and its parts' signs follow that.", "A field E changes the refractive index n by −n³rE/2.", "The electrons' and the ions' parts are given for the six largest entries only.", "The remaining notes are on the crystal's structure and ground state.", "r²SCAN puts Cu's and Ag's filled d levels too high, so such a compound's gap is typically 0.6 to 1.1 eV too narrow, and can close."], "caution": "The crystal's structure or ground state is in some doubt; see the notes after the results.", "structure": {"cell": {"a": 12.338, "b": 7.255, "c": 12.313, "beta": 109.51}, "sites": [["Ag", "4a", 0, 0.0888, 0], ["Ag", "4a", 0.1991, 0.2845, 0.6499], ["In", "4a", 0.0192, 0.4062, 0.3017], ["In", "4a", 0.3398, 0.0652, 0.9984], ["Ge", "4a", 0.2724, 0.235, 0.2431], ["S", "4a", 0.0085, 0.2613, 0.4812], ["S", "4a", 0.1985, 0.0065, 0.8007], ["S", "4a", 0.2005, 0.2579, 0.0542], ["S", "4a", 0.2207, 0.4841, 0.3175], ["S", "4a", 0.3929, 0.2243, 0.6142], ["S", "4a", 0.4608, 0.2405, 0.2961]], "relaxed_in": "r²SCAN", "starting_structure": "a calculated one from the Materials Project"}, "values": {"largest_r_pm_per_V": 2.68, "largest_n3r_pm_per_V": 40.4, "largest_n3r_over_the_permittivity_along_the_field_pm_per_V": 3.99, "of_the_largest_r": {"light_polarised": "along a", "field": "at θ = 68° from z and φ = 0° from x", "electrons_part_pm_per_V": 0.75, "ions_part_pm_per_V": 1.93, "clamped_permittivity_along_the_field": 10.2, "vibrations_that_give_most": [{"frequency_cm-1": 114, "part_pm_per_V": 1.0, "kinetic_energy": "49% on S, 25% on In and 22% on Ag"}]}, "r_pm_per_V": {"r11": -2.49, "r42": -2.01, "r53": 1.48, "r31": 1.3, "r23": -1.2, "r13": -0.99, "r51": -0.5, "r21": -0.27, "r62": -0.14, "r33": -0.11}, "electrons_parts_pm_per_V": {"r11": -0.65, "r42": -0.81, "r53": 0.63, "r31": 0.62, "r23": -0.86, "r13": -0.38}, "ions_parts_pm_per_V": {"r11": -1.83, "r42": -1.2, "r53": 0.85, "r31": 0.67, "r23": -0.34, "r13": -0.62}, "refractive_indices_for_light_polarised": {"along b": 2.405, "at θ = 53° from z and φ = 0° from x": 2.462, "at θ = 37° from z and φ = 180° from x": 2.483}}, "ground_state": {"method": "r²SCAN", "program": "dft", "energy_above_hull_meV_per_atom": 0, "magnetic_order": "none"}, "notes_on_the_results": {"notes": ["The electrons' response keeps r²SCAN's own gap, which is about 1.4 eV on its k-mesh, though a mesh can miss the band edges. The cell is clamped, as above its acoustic resonances, so the part that a piezoelectric strain adds is left out.", "The product n³r is largest for about the same light and field as r.", "The ratio of n³r to the clamped permittivity along the field is largest for about the same light and field as n³r. That permittivity is 10.1.", "The remaining notes are on the crystal's structure and ground state.", "Learned potentials relaxed some other structures of this formula and put them higher, and DFT didn't calculate them, so one may still be lower."]}, "run_times": {"this_property": ["r²SCAN DFPT Raman tensors and χ⁽²⁾ with their ground state (22 atoms, 32 k-points, 144-point k-mesh for the density and further k-points of its own for the field's response): 23 min on 16 vCPUs (Intel Xeon).", "r²SCAN DFPT Γ-point phonons, permittivity and Born charges with their ground state (22 atoms, 63 k-points, further k-points of its own for the field's response): 5.3 min on 16 vCPUs (AMD EPYC).", "Together these used 7.7 vCPU-hours."]}}